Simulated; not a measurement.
{"material": "amorphous Ta₀.₈Ge₀.₂O₂.₄ on 4H-SiC", "family": "amorphous insulators on GaN and silicon carbide", "design": {"channel": "4H-SiC", "host": "Ta", "guest": "Ge", "share": 0.2, "nitrogen": 0}, "what": "one cell of amorphous Ta₀.₈Ge₀.₂O₂.₄", "formula": "Ta24Ge6O72", "method": "Quenched from the melt with the learned potential PET-MAD, which also gave the vibrations, and relaxed with its cell in r²SCAN (our DFT code). The gap with vibrations is from one snapshot, so its difference from the gap at rest is noisy. A gap is at Γ. It passes over one filled level for every 20 anions, and up to as many empty ones that are spread over fewer than ten atoms. The optical permittivity is from r²SCAN in VASP.", "check_against_measurements": {"summary": "Barriers for holes were compared with 18 photoemission values from three groups, mostly of simple oxides on GaN. A change of insulator within one group's values was 0.63 eV off, against 1.03 eV for predicting no change, but among the metal oxides alone it was hardly better than predicting no change. Barriers for electrons failed the same check (1.6 eV off, no better than no change), and oxynitrides, the interface's own dipole and the other properties are unchecked.", "properties": {"barrier for holes": {"bar": "missed, with an error in a change of 0.63 eV, where 0.5 was allowed and predicting no change gives 1.03", "least_change_taken_as_resolved": "0.65 eV"}}, "failed": {"barrier for electrons": "an error in a change of 1.63 eV, against a bar of 0.50 and 1.60 for predicting no change"}}, "known_limit": "Against 12 measured cases on GaN and SiC, ten of this method's conduction edges were within about 0.8 eV, as often high as low. MgO's was about 3 eV too low, and that of an oxide of Al and Ti 1.5 eV too high. So a change in the barrier for electrons between insulators was no better than predicting none.", "caveats": ["By our own rule, a cell is partly crystallised if its cations' strongest Bragg peak is over half a perfect crystal's. Glassy ones have 0.15 to 0.4 of it, and some lie between.", "The hybrid's gaps of these glasses can miss those of real films by about 2 eV either way. Silica's is 9.9 eV against a measured 8.9 (Afanas'ev and Stesmans, 2000), and MgO's barriers on GaN are 2.3 eV for holes and 0.1 for electrons, against a measured 1.2 and 2.8 (Supardan and colleagues, 2019)."], "quench_ps": 13.8, "partly_crystallised": false, "density_g_cm3": 6.297, "optical_permittivity_zz": 3.754, "gap_ev": {"r2scan": 4.078, "hse06": 5.148, "dielectric_dependent_pbe0": 6.071, "dielectric_dependent_pbe0_with_vibrations": 5.955}, "cations": {"Ge": {"anions_around": 4.0, "median_bond_angstrom": 1.749}, "Ta": {"anions_around": 5.458, "median_bond_angstrom": 1.937}}, "largest_force_left_ev_angstrom": 0.053, "structure_from_learned_potential": {"lattice_angstrom": [[11.604, 0.0, 0.0], [0.0, 11.604, 0.0], [0.0, 0.0, 11.604]], "sites_fractional": [["Ge", 0.4182, 0.9479, 0.6312], ["Ta", 0.6837, 0.9644, 0.1666], ["O", 0.0964, 0.6147, 0.4547], ["O", 0.8207, 0.8178, 0.6958], ["Ta", 0.1378, 0.0185, 0.6092], ["O", 0.8199, 0.4955, 0.5872], ["O", 0.6574, 0.262, 0.6464], ["Ta", 0.4631, 0.8866, 0.3697], ["O", 0.4999, 0.5028, 0.9576], ["O", 0.5449, 0.3271, 0.097], ["Ge", 0.0926, 0.7117, 0.5782], ["O", 0.9751, 0.0504, 0.2978], ["O", 0.2962, 0.0133, 0.565], ["O", 0.5409, 0.994, 0.0721], ["Ta", 0.4563, 0.6385, 0.0524], ["Ta", 0.5011, 0.2169, 0.6912], ["O", 0.3229, 0.8121, 0.3363], ["O", 0.1282, 0.3344, 0.7749], ["O", 0.6063, 0.7027, 0.0494], ["O", 0.4841, 0.0477, 0.422], ["Ta", 0.5685, 0.3611, 0.9442], ["O", 0.2894, 0.4113, 0.6179], ["O", 0.7216, 0.3995, 0.9374], ["O", 0.3631, 0.5838, 0.4563], ["O", 0.8392, 0.594, 0.0265], ["O", 0.0218, 0.2895, 0.3135], ["O", 0.8738, 0.8411, 0.4136], ["O", 0.2819, 0.5205, 0.832], ["Ge", 0.0617, 0.0296, 0.1802], ["O", 0.8619, 0.2063, 0.1454], ["Ta", 0.9432, 0.5187, 0.4942], ["Ta", 0.2956, 0.3521, 0.7755], ["O", 0.2891, 0.5809, 0.0593], ["Ta", 0.5548, 0.0292, 0.9187], ["Ta", 0.5545, 0.408, 0.2593], ["O", 0.7104, 0.6751, 0.8376], ["O", 0.3787, 0.9939, 0.2377], ["O", 0.1921, 0.3784, 0.1463], ["O", 0.8755, 0.5318, 0.8037], ["Ta", 0.2348, 0.5069, 0.4992], ["Ta", 0.7921, 0.649, 0.699], ["O", 0.915, 0.4191, 0.1181], ["O", 0.7109, 0.3874, 0.2416], ["O", 0.4779, 0.3624, 0.7794], ["Ta", 0.1734, 0.2773, 0.274], ["O", 0.4225, 0.7017, 0.8973], ["O", 0.295, 0.3334, 0.942], ["O", 0.7272, 0.0721, 0.027], ["O", 0.3882, 0.7699, 0.1214], ["O", 0.4855, 0.8582, 0.5358], ["Ta", 0.8745, 0.1354, 0.9904], ["O", 0.9985, 0.025, 0.5278], ["Ta", 0.7583, 0.7227, 0.9921], ["Ta", 0.8755, 0.9906, 0.4123], ["O", 0.664, 0.6445, 0.5998], ["O", 0.8666, 0.8252, 0.9204], ["Ta", 0.3329, 0.6662, 0.769], ["O", 0.0584, 0.4141, 0.5526], ["O", 0.1257, 0.8985, 0.2146], ["Ta", 0.8702, 0.3378, 0.2441], ["O", 0.2362, 0.926, 0.0225], ["O", 0.5646, 0.1891, 0.8763], ["O", 0.3401, 0.2001, 0.7424], ["O", 0.2678, 0.1841, 0.3752], ["O", 0.4036, 0.9911, 0.8842], ["O", 0.9495, 0.6629, 0.6024], ["O", 0.7519, 0.031, 0.2933], ["Ge", 0.0591, 0.2948, 0.6498], ["O", 0.9157, 0.2535, 0.6595], ["Ta", 0.2872, 0.8813, 0.1829], ["O", 0.3528, 0.8503, 0.7277], ["O", 0.9128, 0.2814, 0.9275], ["O", 0.1579, 0.1453, 0.1744], ["O", 0.6567, 0.9232, 0.8494], ["O", 0.4719, 0.2784, 0.3107], ["O", 0.5376, 0.7239, 0.3924], ["O", 0.2214, 0.4098, 0.3743], ["O", 0.1251, 0.8523, 0.5843], ["O", 0.0583, 0.4854, 0.9552], ["O", 0.5794, 0.8823, 0.2586], ["Ta", 0.2095, 0.4578, 0.0055], ["Ge", 0.4135, 0.1783, 0.408], ["Ge", 0.8078, 0.9129, 0.8131], ["O", 0.5138, 0.0495, 0.692], ["O", 0.4893, 0.5363, 0.1869], ["O", 0.813, 0.2763, 0.4196], ["O", 0.7748, 0.0653, 0.5354], ["O", 0.9906, 0.0369, 0.0455], ["O", 0.5664, 0.4831, 0.4131], ["O", 0.1495, 0.0007, 0.7743], ["Ta", 0.527, 0.6156, 0.5024], ["Ta", 0.7891, 0.2201, 0.563], ["O", 0.8997, 0.4848, 0.3486], ["O", 0.4496, 0.2415, 0.5422], ["Ta", 0.8932, 0.4515, 0.9458], ["O", 0.4417, 0.6299, 0.656], ["Ta", 0.2542, 0.9111, 0.8649], ["O", 0.7704, 0.8417, 0.1187], ["O", 0.2037, 0.6308, 0.6412], ["O", 0.1411, 0.1835, 0.5977], ["O", 0.8609, 0.0526, 0.8372], ["O", 0.2038, 0.7608, 0.844]]}, "structure_after_r2scan": {"lattice_angstrom": [[11.854, 0.02, -0.349], [0.02, 11.545, 0.045], [-0.349, 0.045, 11.438]], "sites_fractional": [["Ge", 0.4212, 0.9493, 0.6306], ["Ta", 0.6819, 0.9604, 0.171], ["O", 0.0864, 0.621, 0.4495], ["O", 0.8152, 0.8206, 0.6967], ["Ta", 0.1453, 0.0232, 0.6029], ["O", 0.8211, 0.5096, 0.5837], ["O", 0.6636, 0.2553, 0.6486], ["Ta", 0.4662, 0.8855, 0.3716], ["O", 0.5, 0.5102, 0.9542], ["O", 0.5501, 0.3303, 0.0966], ["Ge", 0.0901, 0.7206, 0.5726], ["O", 0.9797, 0.0343, 0.3054], ["O", 0.3009, 0.0188, 0.5621], ["O", 0.5404, 0.9868, 0.0716], ["Ta", 0.4587, 0.6418, 0.0547], ["Ta", 0.5101, 0.2203, 0.6907], ["O", 0.3226, 0.8162, 0.3437], ["O", 0.1396, 0.3249, 0.7762], ["O", 0.6051, 0.7039, 0.0468], ["O", 0.4834, 0.0472, 0.4275], ["Ta", 0.5708, 0.3687, 0.9432], ["O", 0.2835, 0.4143, 0.6152], ["O", 0.72, 0.406, 0.9409], ["O", 0.3571, 0.5797, 0.451], ["O", 0.8423, 0.5977, 0.0292], ["O", 0.0202, 0.2825, 0.3131], ["O", 0.8737, 0.8371, 0.4231], ["O", 0.279, 0.5209, 0.8287], ["Ge", 0.0553, 0.0221, 0.1832], ["O", 0.851, 0.207, 0.1469], ["Ta", 0.9429, 0.5268, 0.4959], ["Ta", 0.3025, 0.3476, 0.7722], ["O", 0.293, 0.5744, 0.0583], ["Ta", 0.5577, 0.0298, 0.918], ["Ta", 0.5601, 0.4047, 0.2606], ["O", 0.7109, 0.676, 0.8355], ["O", 0.3801, 0.9917, 0.2332], ["O", 0.1954, 0.3697, 0.1371], ["O", 0.8703, 0.5337, 0.8057], ["Ta", 0.2282, 0.5133, 0.494], ["Ta", 0.7917, 0.6514, 0.6987], ["O", 0.9144, 0.4169, 0.1229], ["O", 0.7136, 0.3893, 0.2516], ["O", 0.4816, 0.3671, 0.7739], ["Ta", 0.168, 0.2775, 0.2688], ["O", 0.4061, 0.7156, 0.9048], ["O", 0.3082, 0.3347, 0.9411], ["O", 0.7193, 0.0678, 0.0265], ["O", 0.3912, 0.7642, 0.1361], ["O", 0.4906, 0.8585, 0.5407], ["Ta", 0.8621, 0.1368, 0.993], ["O", 0.9944, 0.0291, 0.5411], ["Ta", 0.7551, 0.7233, 0.9937], ["Ta", 0.8765, 0.9876, 0.4182], ["O", 0.6571, 0.6424, 0.6031], ["O", 0.8582, 0.8309, 0.929], ["Ta", 0.3307, 0.6641, 0.7641], ["O", 0.0533, 0.4189, 0.5579], ["O", 0.1275, 0.8925, 0.2049], ["Ta", 0.8702, 0.3365, 0.2508], ["O", 0.2423, 0.9152, 0.0159], ["O", 0.568, 0.1929, 0.8775], ["O", 0.3503, 0.1998, 0.7362], ["O", 0.2749, 0.1915, 0.3676], ["O", 0.4066, 0.9921, 0.8804], ["O", 0.9559, 0.6698, 0.6094], ["O", 0.7563, 0.0359, 0.295], ["Ge", 0.0624, 0.2926, 0.6477], ["O", 0.9246, 0.25, 0.6668], ["Ta", 0.2869, 0.877, 0.1831], ["O", 0.3566, 0.8481, 0.7213], ["O", 0.9043, 0.2823, 0.9302], ["O", 0.145, 0.1403, 0.1755], ["O", 0.6505, 0.9174, 0.8512], ["O", 0.4826, 0.2709, 0.3061], ["O", 0.5289, 0.7186, 0.3928], ["O", 0.2027, 0.4142, 0.3701], ["O", 0.1347, 0.8584, 0.5629], ["O", 0.0566, 0.4803, 0.9558], ["O", 0.5864, 0.8848, 0.2718], ["Ta", 0.2135, 0.4554, 0.9964], ["Ge", 0.4181, 0.1797, 0.404], ["Ge", 0.7968, 0.9148, 0.8142], ["O", 0.5177, 0.0513, 0.6953], ["O", 0.495, 0.5359, 0.188], ["O", 0.8196, 0.2707, 0.4271], ["O", 0.7776, 0.0588, 0.5399], ["O", 0.9755, 0.0342, 0.0483], ["O", 0.562, 0.4782, 0.4192], ["O", 0.1602, 0.0052, 0.7676], ["Ta", 0.5201, 0.6101, 0.505], ["Ta", 0.7941, 0.2132, 0.5709], ["O", 0.9003, 0.4846, 0.3481], ["O", 0.4525, 0.2475, 0.5391], ["Ta", 0.8947, 0.4524, 0.9515], ["O", 0.4394, 0.624, 0.6592], ["Ta", 0.2634, 0.9059, 0.8581], ["O", 0.7678, 0.8383, 0.128], ["O", 0.2066, 0.6379, 0.6307], ["O", 0.1432, 0.1896, 0.5832], ["O", 0.8412, 0.0581, 0.8339], ["O", 0.2006, 0.7621, 0.8217]]}, "run_times": ["r²SCAN and HSE06 on the channel's crystal in our DFT code (8 atoms): 8 s on 16 vCPUs (Intel Xeon).", "melt, quench and vibrations of the glass with PET-MAD, 6 runs (102 atoms): 1,553 to 2,145 s each on 4 vCPUs (AMD EPYC).", "r²SCAN relaxation of the glass in our DFT code, 6 runs (102 atoms): 282 to 823 s each on 16 vCPUs (Intel Xeon).", "levels of the glass in our DFT code, once with HSE06 and twice with dielectric-dependent PBE0, 6 runs (102 atoms): 458 to 1,643 s each on 16 vCPUs (Intel Xeon).", "melt and quench of the insulator on the channel with PET-MAD, 10 runs (282 atoms): 891 to 1,731 s each on 16 vCPUs (AMD EPYC, Intel Xeon).", "r²SCAN relaxation of the stack in our DFT code, 10 runs (378 atoms): 292 to 641 s each on 16 vCPUs (Intel Xeon)."]}